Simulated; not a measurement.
{"formula": "Ra3SrBi2O9", "space_group": "P-3m1", "property": "electric field gradients and quadrupole couplings", "method": {"name": "r²SCAN", "program": "dft", "known_error": "In our tests on 74 crystals, 83 quadrupole couplings of various elements lay typically 10% from the measured ones, and within 25% four times in five, though small ones can be far off."}, "notes": ["The gradients are for atoms at rest. Vzz is the tensor's principal value of largest size. A coupling is the size of eQVzz/h, for the isotope's tabulated quadrupole moment Q (Stone, IAEA, INDC(NDS)-0833, 2021, and for Bi arXiv:2503.19488). A site's number counts its element's sites in the structure's order. The gradients are calculated with harder PAW data than usual, which can change the gradients at elements other than Bi by about a tenth.", "Spin–orbit coupling is left out, which can move the gradients at and beside Bi. In our tests it moved some heavy elements' by next to nothing, and Bi's in Bi₂Se₃ by over half.", "The remaining notes are on the crystal's structure and ground state.", "Nearly all the compounds of Ra from which the hull is built are copies of like elements' compounds, so a missing competing phase is likelier than usual."], "caution": "The crystal's structure or ground state is in some doubt; see the notes after the results.", "values": {"sites": {"Ra1": {"Vzz_1e21_V_per_m2": -4.51, "asymmetry": 0.0}, "Ra2": {"Vzz_1e21_V_per_m2": 4.31, "asymmetry": 0.0}, "Sr": {"Vzz_1e21_V_per_m2": -2.89, "asymmetry": 0.0, "isotope": "87Sr", "quadrupole_coupling_size_MHz": 21.3, "highest_NQR_line_MHz": 3.55}, "Bi": {"Vzz_1e21_V_per_m2": 14.9, "asymmetry": 0.0, "Vzz_axis": "along c", "isotope": "209Bi", "quadrupole_coupling_size_MHz": 152, "highest_NQR_line_MHz": 25.3}, "O1": {"Vzz_1e21_V_per_m2": 15.0, "asymmetry": 0.04, "isotope": "17O", "quadrupole_coupling_size_MHz": 9.26, "highest_NQR_line_MHz": 2.78}, "O2": {"Vzz_1e21_V_per_m2": 9.84, "asymmetry": 0.01, "isotope": "17O", "quadrupole_coupling_size_MHz": 6.09, "highest_NQR_line_MHz": 1.83}}}, "structure": {"cell": {"a": 6.208, "c": 7.678}, "sites": [["Ra", "1a", 0, 0, 0], ["Ra", "2d", "1/3", "2/3", 0.3324], ["Sr", "1b", 0, 0, 0.5], ["Bi", "2d", "1/3", "2/3", 0.8348], ["O", "3e", 0.5, 0, 0], ["O", "6i", 0.175, 0.825, 0.6879]], "relaxed_in": "r²SCAN", "starting_structure": "a guess, made by putting other elements into another crystal's structure, with its cell estimated from like compounds, by learned potentials and a fit to DFT's volumes"}, "ground_state": {"method": "r²SCAN", "program": "dft", "energy_above_hull_meV_per_atom": 0, "magnetic_order": "none"}, "notes_on_the_results": {"notes": ["By Löwdin's projections, Bi's p orbital along the axis of Vzz holds 0.56 electrons, and the two across it 0.57 each on average. These counts move charge from anions to cations, so they compare only between sites with like neighbours, and to about 0.03 electron. In our tests an imbalance of under 0.2 electron followed the gradient poorly.", "The remaining notes are on the crystal's structure and ground state.", "In r²SCAN, a gap as narrow as this crystal's is often half the real one, or less."]}, "run_times": {"this_property": ["r²SCAN single point with electric field gradients (15 atoms, 144 k-points, 800 eV cutoff): 66 s on 4 vCPUs (Intel Xeon).", "r²SCAN single point (15 atoms, 144 k-points): 43 s on 4 vCPUs (Intel Xeon).", "Together these used 7.3 vCPU-minutes."]}}